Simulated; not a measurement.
{"formula": "CdSe", "space_group": "P6_3mc", "property": "point defect", "of": {"defect": "Ti on Cd's site"}, "method": {"name": "DD-RSH-CAM supercell at one k-point, with the atoms relaxed from where r²SCAN+rVV10 left them after a search in PBEsol, and corrected for its size, with r²SCAN+rVV10's changes of energy in a larger supercell of 96 atoms", "program": "Our DFT code for the hybrid's energies, with VASP 6.6.1 for the search and the defect's orbitals, our DFT code for the band gap and the permittivities, and pydefect 0.10.1 for the correction", "known_error": "Only four levels of V to Ni in semiconductors were checked, which were 0.5 eV from measured ones on average and up to 1.2; those tests had no larger supercell and no relaxation in the hybrid. This method failed a later check on 3d metals on a host atom's site, though it would have passed without the cases in Ge. It missed 4 of 13 measured levels, and we allowed at most a fifth. With each missed one put at a band edge, it was off by 27% of the gap on average, and a guess of mid-gap by 28%. That leaves out 32 more, which it hadn't settled or hadn't been run for. Of the 8 in hosts other than Ge it missed 1, and was off by 19%, against that guess's 23%. Those checks against measurement, and any on this hybrid's levels in the notes, took its energies from VASP, and weren't repeated with our DFT code's, which are used here."}, "notes": ["Charges from +2 to −2 were calculated, in a supercell of 48 atoms whose images lie 11.1 Å apart. There, at one mean-value k-point, away from Γ, VASP relaxed 22 defect structures with PBEsol, and then, with r²SCAN+rVV10, the best at each charge that the defect held. A relaxation stops, often at its first step in the second functional, once it is predicted to gain under 4 meV more in the first or 8 meV in the second, and that gain is counted. One that runs out of steps may have up to 50 meV left. The size correction (after Kumagai and Oba) uses a static permittivity of 9.4 to 9.9 by axis.", "Where Ti has a partly filled d or f shell, its levels are less sure, since its starting structures and spins come from semilocal functionals, and a hybrid too can misplace such a shell.", "Each charge's spin was chosen at a k-point that splits degenerate levels, and in PBEsol unless another came close there, so a higher one may be the true one. Only the nearest neighbours are listed, so longer bonds may be left out."], "caution": "The crystal's structure or ground state is in some doubt; see the notes after the results.", "values": {"host_band_gap_eV": 2.1, "stable_charges": [2, 1, 0], "transition_levels": [{"charges": "+2/+1", "above_valence_band_eV": 0.34, "below_conduction_band_eV": 1.77}, {"charges": "+1/0", "above_valence_band_eV": 1.53, "below_conduction_band_eV": 0.58}], "capture_of_a_carrier": {"charge_before": 0, "captures": "hole", "zero_phonon_line_eV": 1.53, "relaxation_energy_eV": 0.39, "mean_phonon_energy_meV": 23, "huang_rhys_factor": null, "classical_barrier_to_nonradiative_capture_eV": null, "emission_peak_if_radiative_eV": 1.14, "emission_width_at_300_K_eV": 0.35}}, "measured": ["Measured on CdSe (P63mc): defect level above the valence band 1.69 eV (for Ti, donor (0/+), substitutional on cation site)."], "structure": {"cell": {"a": 4.317, "c": 7.042}, "sites": [["Cd", "2b", "1/3", "2/3", 0], ["Se", "2b", "1/3", "2/3", 0.3757]], "relaxed_in": "r²SCAN+rVV10", "starting_structure": "a measured one from the Crystallography Open Database"}, "ground_state": {"method": "r²SCAN+rVV10", "program": "our DFT code", "energy_above_hull_meV_per_atom": 0, "magnetic_order": "none"}, "notes_on_the_results": {"notes": ["VASP then relaxed the perfect cell and three of the defect's structures in DD-RSH-CAM, on the same lattice but without dispersion forces. The perfect cell's atoms hardly moved. The valence-band top is the perfect cell's highest level, moved by r²SCAN's step from its k-point to the true top, and the gap of 2.1 eV is DD-RSH-CAM's by our DFT code. DD-RSH-CAM's share of exact exchange falls from 100% at short range to 16% at long range, which is the inverse of the crystal's electronic permittivity, and is half way between at 0.4 Å. Our DFT code then relaxed each of VASP's DD-RSH-CAM supercells further, with its own PAW files, starting from VASP's spins, and sought no other spin. The hybrid's structures, energies and forces, the potentials for its size corrections and the perfect cell's moves, gain and levels are all our DFT code's. VASP's runs give only the shapes and heights of the defect's orbitals, which decide whether a state counts, and the atoms' shares of the spin.", "With r²SCAN+rVV10, VASP also relaxed the states that are stable or nearly so in a larger supercell, of 96 atoms whose images lie 14.1 Å apart, and corrected them likewise. That changed their energies by 0.00 eV at +2, +0.01 eV at +1 and 0.00 eV at 0. DD-RSH-CAM wasn't run in that cell, and its energies at those charges are given the same changes.", "As the Fermi level rises through the gap, the defect's charge goes from +2 to +1, then 0. (+2/+1) lies 0.34 eV above the valence-band top and 1.77 eV below the conduction-band bottom. (+1/0) lies 1.53 eV above the valence-band top and 0.58 eV below the conduction-band bottom. No negative state was found to be stable in the gap.", "Counting from the valence-band top, the study from r²SCAN+rVV10's energies, in HSE06's gap of 1.6 eV, has (+2/+1) at 0.76 eV; (+1/0) at 1.50 eV. That puts (+2/+1) 0.83 eV and (+1/0) 0.09 eV below HSE06's conduction-band bottom.", "At a charge of +2, it has 4 Se at 2.41 Å, where Cd had 4 Se at 2.64 Å. At a charge of +1, with one unpaired electron and 93% of the atoms' spin on one Ti, it has 4 Se at 2.51 Å, where Cd had 4 Se at 2.64 Å. At a charge of 0, with two unpaired electrons and 95% of the atoms' spin on one Ti, it has 4 Se at 2.61 Å, where Cd had 4 Se at 2.64 Å.", "At a charge of 0 the defect can capture a hole from the valence-band top, which frees 1.53 eV. The atoms then move, by 2.4 amu^½ Å in mass-weighted distance, and give 0.39 eV to phonons, so the emission peaks at 1.14 eV. Of that relaxation, 0.11 eV is the correction for the cell's size, mostly for the ions' polarisation beyond it. The motion and its forces are only those within the cell. By the forces that set off that motion, the phonons' mean energy is 23 meV. That makes the band 0.22 eV wide at half its height in the cold, and 0.35 eV at 300 K. The classical barrier to capture and the Huang–Rhys factor are too sensitive to the small forces that were left on the initial structure to be given. Any error in DD-RSH-CAM's gap passes into these energies. Stiff modes rule the phonons' mean energy, so a Huang–Rhys factor made from it would be a lower bound. This isn't the light of a transition within Ti's own d or f shells, which wasn't calculated. This hybrid's light wasn't checked against measurement.", "The functionals r²SCAN+rVV10, HSE06 and DD-RSH-CAM agree that this defect can turn positive (a donor level), and that it is stable at a charge of +2, +1 and 0. A level counts here however deep it is, and needn't dope the crystal. Of the levels that can be compared, (+2/+1) differs most: r²SCAN+rVV10, HSE06 and DD-RSH-CAM put it 48%, 25% and 16% of the way up their gaps, and differ by 32% of the gap. These results aren't independent: each hybrid starts from r²SCAN+rVV10's structures and spins and tries no other charge, and r²SCAN+rVV10 takes HSE06's band edges.", "The remaining notes are on the crystal's structure and ground state.", "At its size, the gap in r²SCAN+rVV10 is typically 20 to 40% too narrow, by our tests, and can be under half the real one."]}, "run_times": {"this_property": ["Our DFT code, r²SCAN DFPT permittivity and Born charges with their ground state (4 atoms, 245 k-points, 700-point k-mesh for the density and further k-points of its own for the field's response): 73 s on 4 vCPUs (AMD EPYC).", "Our DFT code, RPA@r²SCAN dielectric matrix at one q-point with its ground state (4 atoms, 2×2×2 k-mesh, 1,020 empty bands, 150 eV screening cutoff): 9 s on 16 vCPUs (AMD EPYC).", "Our DFT code, DD-RSH-CAM single point (4 atoms, 196 k-points): 21 s on 16 vCPUs (AMD EPYC).", "Our DFT code, r²SCAN single point, 2 runs (4 atoms): 6 s (108 k-points) and 7 s (486 k-points) on 4 vCPUs (AMD EPYC).", "Our DFT code, r²SCAN single point with band energies, 3 runs (4 atoms): from 5 s (108 k-points, bands at 3 k-points) to 8 s (108 k-points, bands at 64 k-points) on 4 vCPUs (AMD EPYC), summing to 20 s.", "Our DFT code, HSE06 single point (4 atoms, 196 k-points): 13 s on 16 vCPUs (AMD EPYC).", "Our DFT code, r²SCAN DFPT Γ-point phonons, permittivity and Born charges with their ground state (4 atoms, 245 k-points, 700-point k-mesh for the density and further k-points of its own for the field's response): 83 s on 4 vCPUs (AMD EPYC).", "pydefect, finite-size charge corrections, 25 runs: 2 to 4 s each on 4 vCPUs, summing to 63 s.", "Our DFT code, DD-RSH-CAM single point of a supercell, 2 runs (48 atoms, 1 k-point): 3.7 min and 13 min (spin-polarised) on 4 vCPUs (Intel Xeon).", "Our DFT code, DD-RSH-CAM further relaxation of a supercell's atoms, 4 runs (48 atoms, 1 k-point): from 3.6 min (1 step) to 92 min (spin-polarised, 2 steps) on 4 vCPUs (Intel Xeon), summing to 1.8 h.", "Its runs, timed or not, include those on the perfect crystal, and the semilocal search for the defect's structures."]}}